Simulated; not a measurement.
{"material": "amorphous SiO₂/largely crystalline HfO₂ with an oxide layer of 50% La and 50% Tm", "family": "dipole layers between amorphous silica and largely crystalline hafnia", "design": {"dopant": "La", "codopant": "Tm", "share": 50}, "added_cations_1e14_per_cm2": {"La": 3.63, "Tm": 3.63}, "method": "Learned potentials made this structure. NEP89 quenched the two films, and PET-MAD relaxed them, and then, with every mass set to 25 u, melted the middle of the stack at 5000 K, held it at 3200 K for 4.5 ps, cooled it to 1400 K in 9 ps and then to 100 K, and relaxed it. r²SCAN in our DFT code at 500 eV (PAW, Γ point, dipole correction) then relaxed it for up to 12 steps, towards 0.12 eV/Å. Atoms tagged 0 stayed where the potentials put them, and those tagged 2 moved as one body. The undoped stacks' and crystalline oxides' values were calculated beforehand in our DFT code, with the same PAW files. A threshold shift is the vacuum step of a blank, which is the same stack with a layer of HfO₂, less this stack's. The learned potential is poor for open 4f shells, so it melted Lu in place of Tm, and only the DFT relaxation tells the two apart. There Tm is trivalent, with its 4f electrons held in the core, so their levels are left out of the gap.", "check_against_measurements": "This method missed its check: for six elements, differences between mean shifts were 0.32 V off, where 0.25 was allowed and predicting no change gives 0.44. That supports a large change's direction, and not its size. The other quantities are unchecked. No measured shift was compared for Tm.", "limits": "There is no silicon channel, gate metal or fixed charge, and the layer was put at the interface by hand. The potentials have no explicit long-range electrostatics. PET-MAD's energies favour large dipoles more than r²SCAN's do, so it probably exaggerates differences between layers. The slab's free faces can set its gap. The melt's height is fixed by an assumed volume for each oxide, which the added thickness mostly repeats.", "note": "This is one small glass. Its step scatters from glass to glass by 0.6 to 1.2 V, depending on the layer, so only the mean of many is a prediction. A state's shares are as our DFT code divides it among the atoms, and another division would give other shares.", "caution": "Some of these results are doubtful; see the notes after them.", "zero_of_the_shifts": "The blank only adds HfO₂ to HfO₂, which should shift nothing, yet its vacuum step lies 0.26 ± 0.05 V from that of the stack with no layer, for an unknown cause. So the zero of these shifts is unsure by about that much, and those from the blank were mostly more negative than the measured ones.", "threshold_shift_of_all_cells_V": {"mean": -0.441, "standard_error": 0.075, "cells": 128, "mean_from_the_stack_with_no_layer": -0.177}, "r2SCAN": {"vacuum_step_hafnia_less_silica_eV": -2.157, "slab_gap_eV": 3.815, "highest_filled_state_shares": {"Si": 0.03, "O": 0.94, "Hf": 0.0, "Tm": 0.0, "La": 0.02}, "lowest_empty_state_shares": {"Si": 0.0, "O": 0.39, "Hf": 0.61, "Tm": 0.0, "La": 0.0}, "threshold_shift_V": 0.362, "largest_force_left_eV_per_angstrom": 0.094, "dopants": {"La": {"effective_coordination_number": 4.82, "oxygen_bond_angstrom": 2.395, "share_of_its_oxygens_on_Si": 0.5, "share_of_its_oxygens_on_Hf": 0.44}, "Tm": {"effective_coordination_number": 5.89, "oxygen_bond_angstrom": 2.219, "share_of_its_oxygens_on_Si": 0.19, "share_of_its_oxygens_on_Hf": 0.86}}, "Si_O_Si_bridges": 44, "oxygens_on_one_Si": 8, "O_O_bonds": 0}, "structure_from_the_learned_potentials": {"cell_angstrom": [10.5, 10.5, 29.0], "elements": "Si O O Si O O Si O O O O O O O O O O O Si Si O Si O O O O Si Si O O Si O O Si Si O Si O Si Si O O O O Si Si O O O O O O O Si Si O O O Si Si Si O O Si O O O Si O O O Si O O O O Hf O O O O Hf O O O O Hf O O O O O O Hf O Hf O O Hf O O O O Hf Hf Hf Hf Hf O Hf Hf Hf Hf O Hf Hf Hf O Hf O O O O Hf O Hf O O O O O O O O O O Hf O O Hf O Hf O O O O O Tm O O O Tm O La Tm La La La O O O O Tm O", "tags": "00100110100011011001000010011011101100100111100001101101110010010111010111121121111211222212122221221222112121112122112211122111221212221122211211111111111111111111", "positions_angstrom": [[9.808, 4.388, 6.072], [6.827, 3.411, 7.866], [7.185, 4.237, 13.266], [0.954, 9.727, 6.519], [6.502, 7.398, 5.523], [4.94, 7.147, 9.965], [2.955, 4.476, 9.187], [2.878, 5.903, 8.428], [8.571, 7.51, 9.868], [0.759, 0.532, 5.534], [5.803, 4.938, 6.075], [9.678, 7.114, 7.527], [4.921, 5.327, 12.428], [3.507, 1.502, 11.576], [9.866, 4.404, 7.686], [2.737, 8.183, 9.221], [5.595, 10.385, 11.782], [4.779, 7.23, 7.36], [6.358, 0.833, 6.507], [9.924, 1.643, 10.591], [8.28, 4.0, 5.678], [10.03, 7.358, 5.964], [0.396, 3.266, 5.579], [7.738, 0.859, 7.406], [6.322, 4.229, 10.49], [0.888, 8.255, 5.838], [6.811, 3.658, 6.269], [9.788, 6.856, 10.784], [2.492, 9.621, 11.321], [4.859, 0.7, 7.223], [0.015, 4.228, 9.129], [2.924, 7.109, 11.764], [8.769, 4.044, 15.277], [3.263, 0.778, 7.658], [5.82, 3.306, 9.193], [3.032, 4.633, 10.801], [3.914, 7.117, 8.703], [10.159, 9.804, 7.541], [5.14, 1.365, 11.393], [6.037, 6.415, 6.718], [4.265, 3.652, 8.684], [9.233, 1.766, 12.027], [5.708, 1.832, 9.904], [1.551, 3.74, 8.925], [3.274, 5.502, 12.129], [0.844, 1.93, 6.384], [7.196, 6.24, 7.877], [6.655, 10.052, 5.526], [10.175, 5.834, 5.397], [0.967, 1.209, 10.779], [10.414, 5.581, 9.989], [2.39, 1.992, 6.947], [0.543, 7.912, 10.82], [2.466, 0.64, 10.716], [7.415, 8.677, 5.92], [9.24, 10.068, 13.594], [9.739, 3.108, 9.976], [3.084, 0.771, 9.239], [9.21, 0.554, 8.053], [8.287, 7.394, 8.295], [9.392, 1.136, 13.494], [6.299, 2.237, 5.662], [8.869, 8.301, 5.276], [2.125, 8.15, 10.717], [10.222, 1.77, 7.584], [5.562, 2.582, 12.414], [9.134, 0.568, 9.664], [7.524, 3.256, 14.621], [7.6, 8.695, 7.563], [0.214, 1.706, 14.256], [2.43, 9.941, 7.187], [6.0, 4.11, 12.104], [6.244, 0.817, 19.927], [2.906, 1.862, 15.618], [6.29, 5.577, 20.054], [6.291, 9.175, 23.713], [8.181, 1.624, 19.579], [0.826, 3.124, 17.815], [2.792, 9.178, 23.715], [2.773, 0.368, 20.016], [4.524, 8.236, 17.585], [5.711, 7.675, 15.704], [9.86, 2.886, 19.927], [4.537, 6.772, 21.71], [8.234, 5.713, 17.986], [5.936, 0.172, 15.988], [4.535, 2.774, 23.286], [9.789, 6.736, 23.671], [1.039, 9.497, 21.901], [2.789, 3.923, 23.724], [9.758, 5.592, 20.108], [6.286, 1.482, 23.657], [4.479, 5.568, 18.083], [2.789, 0.112, 22.181], [1.031, 1.527, 21.702], [6.291, 0.113, 22.184], [4.535, 1.522, 21.701], [2.487, 9.382, 16.096], [9.79, 0.116, 22.187], [9.791, 9.18, 23.719], [0.926, 5.607, 18.182], [4.54, 9.495, 21.895], [8.039, 1.526, 21.705], [4.541, 8.028, 23.291], [1.046, 1.786, 19.527], [9.931, 9.639, 18.204], [1.036, 2.774, 23.291], [2.688, 4.494, 18.205], [6.284, 3.923, 23.714], [1.024, 7.011, 19.594], [7.931, 6.85, 19.609], [9.709, 4.321, 18.493], [8.042, 8.029, 23.292], [1.06, 8.308, 18.014], [6.287, 5.363, 22.19], [2.788, 5.364, 22.197], [4.609, 6.926, 19.528], [0.263, 6.111, 15.02], [1.04, 8.031, 23.296], [9.787, 1.484, 23.662], [4.808, 2.923, 17.966], [9.553, 8.089, 19.479], [4.275, 0.452, 17.966], [9.789, 5.366, 22.198], [8.042, 6.775, 21.709], [2.816, 9.42, 18.119], [9.907, 0.363, 19.988], [7.308, 8.472, 16.814], [8.04, 4.249, 21.904], [8.043, 9.497, 21.899], [2.742, 5.633, 20.018], [2.789, 6.736, 23.668], [6.938, 8.245, 14.182], [2.785, 1.481, 23.652], [1.038, 4.25, 21.909], [6.292, 6.733, 23.662], [4.743, 1.735, 16.266], [9.862, 9.871, 16.236], [4.534, 4.246, 21.899], [8.037, 2.777, 23.291], [9.786, 3.926, 23.724], [4.339, 1.675, 19.593], [2.741, 2.938, 19.628], [1.035, 6.777, 21.714], [6.396, 5.896, 15.79], [6.207, 3.096, 15.6], [2.899, 8.103, 19.691], [1.209, 0.482, 15.77], [8.155, 0.232, 18.148], [1.139, 0.407, 17.985], [8.017, 1.709, 14.299], [6.216, 9.738, 18.102], [2.66, 4.874, 16.253], [1.08, 3.9, 14.918], [7.89, 9.939, 15.255], [2.261, 7.074, 15.361], [5.35, 8.156, 12.094], [8.602, 6.328, 14.376], [6.338, 8.132, 19.575], [2.411, 5.112, 13.399], [4.272, 7.655, 14.304], [9.18, 6.522, 12.207], [6.366, 4.553, 17.457], [7.905, 3.148, 18.331]]}, "structure_after_r2SCAN": {"cell_angstrom": [10.5, 10.5, 29.0], "elements": "Si O O Si O O Si O O O O O O O O O O O Si Si O Si O O O O Si Si O O Si O O Si Si O Si O Si Si O O O O Si Si O O O O O O O Si Si O O O Si Si Si O O Si O O O Si O O O Si O O O O Hf O O O O Hf O O O O Hf O O O O O O Hf O Hf O O Hf O O O O Hf Hf Hf Hf Hf O Hf Hf Hf Hf O Hf Hf Hf O Hf O O O O Hf O Hf O O O O O O O O O O Hf O O Hf O Hf O O O O O Tm O O O Tm O La Tm La La La O O O O Tm O", "tags": "00100110100011011001000010011011101100100111100001101101110010010111010111121121111211222212122221221222112121112122112211122111221212221122211211111111111111111111", "positions_angstrom": [[9.808, 4.388, 6.072], [6.827, 3.411, 7.866], [7.255, 4.297, 13.163], [0.954, 9.727, 6.519], [6.502, 7.398, 5.523], [4.955, 7.125, 9.938], [2.963, 4.478, 9.174], [2.878, 5.903, 8.428], [8.582, 7.517, 9.862], [0.759, 0.532, 5.534], [5.803, 4.938, 6.075], [9.678, 7.114, 7.527], [4.972, 5.412, 12.371], [3.465, 1.573, 11.575], [9.866, 4.404, 7.686], [2.766, 8.218, 9.198], [5.579, 10.495, 11.805], [4.779, 7.23, 7.36], [6.358, 0.833, 6.507], [9.881, 1.708, 10.531], [8.28, 4.0, 5.678], [10.03, 7.358, 5.964], [0.396, 3.266, 5.579], [7.738, 0.859, 7.406], [6.349, 4.267, 10.442], [0.888, 8.255, 5.838], [6.811, 3.658, 6.269], [9.819, 6.887, 10.762], [2.442, 9.693, 11.298], [4.859, 0.7, 7.223], [0.039, 4.268, 9.113], [2.952, 7.187, 11.701], [8.748, 4.121, 15.272], [3.263, 0.778, 7.658], [5.821, 3.326, 9.178], [3.069, 4.656, 10.779], [3.914, 7.117, 8.703], [10.159, 9.804, 7.541], [5.102, 1.453, 11.394], [6.037, 6.415, 6.718], [4.265, 3.652, 8.684], [9.075, 1.905, 11.895], [5.686, 1.867, 9.907], [1.561, 3.739, 8.926], [3.34, 5.595, 12.045], [0.844, 1.93, 6.384], [7.196, 6.24, 7.877], [6.655, 10.052, 5.526], [10.175, 5.834, 5.397], [0.924, 1.289, 10.793], [10.47, 5.622, 9.973], [2.39, 1.992, 6.947], [0.554, 7.962, 10.793], [2.424, 0.715, 10.706], [7.415, 8.677, 5.92], [9.243, 10.185, 13.378], [9.718, 3.161, 9.911], [3.066, 0.8, 9.238], [9.21, 0.554, 8.053], [8.287, 7.394, 8.295], [9.356, 1.255, 13.318], [6.299, 2.237, 5.662], [8.869, 8.301, 5.276], [2.132, 8.216, 10.68], [10.222, 1.77, 7.584], [5.518, 2.686, 12.4], [9.131, 0.57, 9.655], [7.547, 3.345, 14.527], [7.6, 8.695, 7.563], [0.208, 1.837, 13.993], [2.43, 9.941, 7.187], [6.03, 4.181, 12.048], [6.222, 0.98, 19.623], [2.886, 1.948, 15.33], [6.279, 5.757, 19.731], [6.255, 9.39, 23.391], [8.161, 1.813, 19.262], [0.805, 3.31, 17.479], [2.757, 9.392, 23.393], [2.725, 0.557, 19.7], [4.529, 8.4, 17.353], [5.697, 7.836, 15.515], [9.843, 3.078, 19.577], [4.502, 6.987, 21.389], [8.206, 5.908, 17.655], [5.871, 0.246, 15.717], [4.5, 2.989, 22.965], [9.753, 6.951, 23.35], [1.003, 9.712, 21.58], [2.753, 4.138, 23.403], [9.707, 5.778, 19.78], [6.251, 1.696, 23.336], [4.443, 5.737, 17.838], [2.754, 0.327, 21.86], [0.996, 1.741, 21.38], [6.255, 0.327, 21.863], [4.499, 1.736, 21.379], [2.504, 9.446, 15.818], [9.755, 0.331, 21.866], [9.755, 9.394, 23.398], [0.897, 5.794, 17.886], [4.504, 9.71, 21.574], [8.004, 1.74, 21.384], [4.505, 8.243, 22.97], [1.016, 1.971, 19.176], [9.905, 9.813, 17.91], [1.001, 2.989, 22.97], [2.656, 4.684, 17.944], [6.248, 4.138, 23.393], [0.975, 7.19, 19.29], [7.902, 7.05, 19.276], [9.662, 4.51, 18.142], [8.006, 8.243, 22.97], [1.026, 8.505, 17.761], [6.252, 5.578, 21.869], [2.752, 5.578, 21.875], [4.58, 7.128, 19.235], [0.25, 6.14, 14.89], [1.004, 8.245, 22.975], [9.752, 1.698, 23.34], [4.775, 3.067, 17.683], [9.512, 8.288, 19.201], [4.254, 0.605, 17.684], [9.754, 5.581, 21.876], [8.007, 6.989, 21.388], [2.794, 9.578, 17.828], [9.884, 0.56, 19.669], [7.337, 8.598, 16.64], [8.004, 4.463, 21.583], [8.008, 9.712, 21.578], [2.693, 5.83, 19.734], [2.754, 6.95, 23.346], [6.973, 8.349, 14.01], [2.749, 1.696, 23.331], [1.003, 4.464, 21.588], [6.257, 6.947, 23.34], [4.715, 1.839, 15.987], [9.875, 9.933, 15.95], [4.499, 4.46, 21.578], [8.002, 2.992, 22.97], [9.751, 4.14, 23.402], [4.299, 1.854, 19.284], [2.702, 3.114, 19.329], [1.0, 6.992, 21.392], [6.344, 6.049, 15.566], [6.185, 3.212, 15.418], [2.869, 8.288, 19.403], [1.21, 0.513, 15.408], [8.143, 0.463, 17.785], [1.115, 0.585, 17.632], [8.039, 1.801, 14.221], [6.202, 9.923, 17.868], [2.695, 5.026, 16.009], [1.106, 3.955, 14.748], [7.882, 10.066, 15.047], [2.247, 7.163, 15.005], [5.454, 8.251, 11.976], [8.598, 6.42, 14.353], [6.305, 8.325, 19.335], [2.448, 5.231, 13.298], [4.321, 7.799, 14.086], [9.223, 6.555, 12.188], [6.309, 4.707, 17.229], [7.836, 3.354, 18.091]]}, "notes_on_the_results": {"known_limit": "Where our DFT code holds a lanthanide's 4f shell in the core, it uses pslibrary's PAW files with an added f projector. That projector was set by agreement with VASP, so a repeat in VASP isn't wholly independent. "}, "run_times": ["melt and quench of 2 cells with the learned potential PET-MAD, 64 runs (164 atoms): 2,121 to 5,505 s each on 4 vCPUs (AMD EPYC, Intel Xeon).", "r²SCAN relaxation in our DFT code, 128 runs (164 atoms): 119 to 1,366 s each on 16 vCPUs (AMD EPYC, Intel Xeon).", "HSE06 single point in our DFT code, 4 runs (164 atoms): 464 to 1,400 s each on 16 vCPUs (AMD EPYC, Intel Xeon)."]}